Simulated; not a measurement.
{"formula": "Cu3Mn3S8", "space_group": "R-3m", "property": "relaxed structure and formation energy", "method": {"name": "r²SCAN", "program": "dft", "known_error": "On magnetic metals in our tests, it missed measured formation enthalpies by 0.08 eV per atom and volumes by 2% on average. Its competing phases and elements may have used one too. Put on one zero, their energies agreed within 0.13 meV per atom in nine of ten, but about one magnetic run in fifty ended in another state."}, "notes": ["A learned potential took the relaxation's first steps, and DFT finished it. No distortion of lower symmetry was looked for, except any that an order of spins or orbitals brings, so the crystal may be unstable against one.", "The hull is built from a list of measured and predicted phases of these elements, in the same method. Most of those were relaxed by a learned potential and then loosely by DFT, which in a few left the potential's cell as it was.", "In our tests the cohesive energies of 22 transition metals missed by 0.4 eV per atom on average, and a compound carries its elements' errors in proportion.", "The states at the Fermi level are averaged over about 0.1 eV.", "A label such as Cu1 counts that element's sites, in the structure's order.", "The formation energy is relative to fcc Cu, antiferromagnetic δ-Mn (lower in r²SCAN than its usual form) and orthorhombic S₈.", "Our list of phases has no other structure of this formula, so none was compared.", "Without a U, r²SCAN can turn an insulating sulfide or selenide with moments into a metal, as r²SCAN did GaV₄S₈ in our tests, though most such metals had no gap in HSE06 either.", "r²SCAN can give a metal moments that are too large, or that the real one lacks, and can choose the wrong order."], "values": {"formation_energy_eV_per_atom": -0.63, "energy_above_hull_meV_per_atom": 23, "cohesive_energy_eV_per_atom": 3.85, "band_gap_eV": 0.0, "states_at_fermi_level_per_eV_per_atom": 0.33, "unenhanced_sommerfeld_coefficient_mJ_per_K2_per_mol_of_atoms": 0.78, "density_g_per_cm3": 4.3, "volume_Å3_per_atom": 16.87, "magnetic_order": "ferrimagnetic", "kind_of_order_is_decided_in_this_method": true, "net_moment_μB_per_formula_unit": 8.14, "dimensions_of_bonding": 3, "is_polar": false, "nearest_neighbours_Å": {"Cu–S": 2.25, "Mn–S": 2.36}, "neighbours": {"Cu1": "6 S at 2.40 Å [CuS₆ octahedron, angles 85 to 95°]", "Cu2": "4 S (3 at 2.25 and 1 at 2.30 Å) [CuS₄ tetrahedron]", "Mn": "6 S (4 at 2.36 and 2 at 2.40 Å) [MnS₆ octahedron, angles 86 to 94°]", "S1": "1 Cu at 2.30 Å and 3 Mn at 2.40 Å", "S2": "2 Cu at 2.25 and 2.40 Å and 2 Mn at 2.36 Å"}, "shortest_distances_of_other_pairs_Å": {"Mn–Mn": 3.46, "Cu–Mn": 3.47}, "lowest_mixture_of_other_formulas": [{"formula": "CuMn2S4", "space_group": "Fd-3m", "share_of_atoms": 0.75, "formation_energy_eV_per_atom": -0.788, "structure_is_by_analogy": true}, {"formula": "CuS", "space_group": "R-3m", "share_of_atoms": 0.214, "formation_energy_eV_per_atom": -0.293, "structure_is_from": "our own calculations"}, {"formula": "S", "share_of_atoms": 0.036}], "energy_above_that_mixture_meV_per_atom": 23}, "structure": {"cell": {"a": 6.929, "c": 17.046}, "sites": [["Cu", "3a", 0, 0, 0], ["Cu", "6c", 0, 0, 0.3789], ["Mn", "9d", 0.5, 0, 0.5], ["S", "6c", 0, 0, 0.2442], ["S", "18h", 0.156, 0.844, 0.0879]], "relaxed_in": "r²SCAN", "before_relaxation": {"source": "a calculated one from the Alexandria database", "space_group": "R-3m", "cell": {"a": 6.829, "c": 17.236}, "sites": [["Cu", "3a", 0, 0, 0], ["Cu", "6c", 0, 0, 0.3763], ["Mn", "9d", 0.5, 0, 0.5], ["S", "6c", 0, 0, 0.2421], ["S", "18h", 0.155, 0.845, 0.0891]]}}, "notes_on_the_results": {"notes": ["Through its 6 S, Cu1 shares edges with 6 Mn, and corners with 6 Cu (Cu–S–Cu 123°). Through its 4 S, Cu2 shares corners with 3 Cu (Cu–S–Cu 123°) and 9 Mn. Through its 6 S, Mn shares edges with 2 Cu and 4 Mn, and corners with 6 Cu.", "The CuS in the mixture lies 8 meV per atom below a measured form, which is in space group P6_3/mmc (COD 9009723).", "The relaxed crystal is itself among the listed phases, one from Alexandria."]}, "run_times": {"relaxation_and_ground_state": ["The learned potential PET-OMat, first guess at the structure, which DFT may not use (14 atoms): 9 s on 4 vCPUs (Intel Xeon).", "r²SCAN single point, 17 runs (spin-polarised): from 11 s (14 atoms, 50 k-points) to 11 min (28 atoms, 108 k-points, light settings) on 4 vCPUs, summing to 43 min.", "r²SCAN single point, 4 runs (56 atoms, spin-polarised): from 25 s (64 k-points, light settings) to 75 s (98 k-points) on 16 vCPUs (AMD EPYC), summing to 2.7 min.", "r²SCAN single point (28 atoms, 192 k-points, spin-polarised): 5 s on one H100 GPU.", "r²SCAN relaxation, 2 runs (spin-polarised): 53 s (14 atoms, 6×6×6 k-mesh, 6 steps) and 4.2 min (28 atoms, 108 k-points, 5 steps) on 4 vCPUs (Intel Xeon).", "r²SCAN relaxation, 2 runs (spin-polarised): 73 s (28 atoms, 81 k-points, 5 steps) and 1.9 min (56 atoms, 49 k-points, 4 steps) on 16 vCPUs (Intel Xeon).", "r²SCAN relaxation, 2 runs (28 atoms, spin-polarised, 3 steps): 5 s (108 k-points) and 5 s (196 k-points) on one H100 GPU.", "r²SCAN single point (14 atoms, 6×6×6 k-mesh, spin-polarised, light settings): 64 s on 4 vCPUs (Intel Xeon 6975P-C).", "r²SCAN single point with band energies (14 atoms, 392 k-points, bands at 111 k-points, spin-polarised): 18 s on 16 vCPUs (AMD EPYC).", "Together these used 4.9 vCPU-hours and 15 s of an H100."]}}